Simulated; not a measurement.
{"formula": "Rh2IrTe6", "space_group": "C2/m", "property": "orbital make-up of the electronic states", "method": {"name": "r²SCAN, with Löwdin's projections of the states", "program": "our DFT code", "known_error": "In our tests on 61 crystals, our DFT code and VASP agreed within 0.05 eV on a centre and 1 point on a share nine times in ten, but another choice of orbitals often changes a share by 10 to 60% of itself, and typically moves a centre by 0.1 eV, or by 0.3 for an early metal's d and 0.7 for a metal's p."}, "notes": ["Our DFT code projects the states on free atoms' orbitals, made orthogonal by Löwdin's method, and our own script averages over energy, so counts and shares are approximate.", "A shell's centre is the mean energy of the middle 80% of its filled states, over all its element's atoms, and its marks are the means around their 10% and 90% points. Its count includes its share of the bonds, so a formally empty shell has one too.", "Energies are from the Fermi level, and states are counted down to −12 eV, or −17 for Te 5s and Te 5p. A shell may have gaps between its marks, so its centre is a mean and needn't be a level. Weight in a distant band can pull a mark far out, and the centre too.", "Densities of states are of both spins, and are converged to about 5%, except beside narrow peaks and in dips. Those at the Fermi level are averaged over about 0.1 eV, so beside a steep edge they take in its tail.", "The rest of the states lies in shells that aren't named, such as most elements' outer s, or in no orbital, as between the atoms. Most metals' empty p shells aren't projected on, so their neighbours' counts and shares take in part of that weight.", "These states are calculated without spin–orbit coupling, which would split Ir 5d and Te 5p."], "structure": {"cell": {"a": 20.096, "b": 4.02, "c": 5.377, "beta": 90.18}, "sites": [["Rh", "4i", 0.3409, 0, 0.5064], ["Ir", "2a", 0, 0, 0], ["Te", "4i", 0.1211, 0, 0.2092], ["Te", "4i", 0.2187, 0, 0.7374], ["Te", "4i", 0.4558, 0, 0.2801]], "relaxed_in": "r²SCAN", "starting_structure": "a calculated one, made by putting other elements into a structure from the Materials Project or the Crystallography Open Database and relaxing it with the learned potential PET-OMat"}, "values": {"filled_shells": {"Rh 4d": {"electrons_per_atom": 8.3, "centre_eV": -3.04, "lower_mark_eV": -5.2, "upper_mark_eV": -1.5}, "Ir 5d": {"electrons_per_atom": 8.0, "centre_eV": -3.59, "lower_mark_eV": -5.8, "upper_mark_eV": -1.9}, "Te 5s": {"electrons_per_atom": 1.8, "centre_eV": -12.15, "lower_mark_eV": -13.6, "upper_mark_eV": -7.8}, "Te 5p": {"electrons_per_atom": 4.0, "centre_eV": -3.99, "lower_mark_eV": -6.4, "upper_mark_eV": -1.2}}, "states_at_the_fermi_level_per_eV_per_atom": 0.17, "mean_states_per_eV_per_atom_in_ranges_from_the_fermi_level": {"−1.5 to 0 eV": 0.41, "−0.3 to 0 eV": 0.14, "0 to 0.3 eV": 0.33, "0 to 1.5 eV": 0.55}, "shares_at_the_fermi_level_percent": {"Te 5p": 50, "Rh 4d": 25, "Ir 5d": 13, "Te 5s": 8, "the rest": 4}, "states_at_the_fermi_level_per_eV_per_atom_of_its_element": {"Rh 4d": 0.19, "Ir 5d": 0.2, "Te 5s": 0.021, "Te 5p": 0.12}}, "ground_state": {"method": "r²SCAN", "program": "our DFT code", "energy_above_hull_meV_per_atom": 0, "magnetic_order": "none"}, "notes_on_the_results": {"notes": ["Within 1.5 eV of the Fermi level the density of states, per eV and atom and averaged over about 0.1 eV, is highest (0.76) at the upper end of that range. Within 1.5 eV of the Fermi level it is lowest (0.14) at −0.15 eV."]}, "run_times": {"this_property": ["Our DFT code, r²SCAN single point with density of states (9 atoms, 567 k-points, 3,468-point k-mesh for the density of states): 88 s on 16 vCPUs (AMD EPYC)."]}}